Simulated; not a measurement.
{"formula": "Ag2BeGeSe4", "space_group": "I-4", "property": "Seebeck coefficient against doping and temperature", "of": {"carriers": "holes"}, "method": {"name": "Boltzmann equation at a constant relaxation time, on r²SCAN's bands with spin–orbit coupling", "program": "The DFT code and BoltzTraP2 26.3.1"}, "notes": ["BoltzTraP2 interpolated the bands from 383 k-points that symmetry leaves distinct, and misses further points near the edges by about 1 meV.", "Each mass is that of one parabolic band with as many holes and the same conductivity or Seebeck coefficient.", "The values without an axis are for grains of all orientations side by side.", "While one sign of carrier conducts, the coefficient depends on how the relaxation time changes with energy, and not on its length. The second set of values has scattering in proportion to the density of states, which in doped crystals missed measurements by more, nearly always falling short, and sometimes had the wrong sign.", "Doping only moves the Fermi level in the static crystal's bands, which is crude at 10²¹ per cm³. Phonon drag and polarons are left out, and whether the crystal can be so doped or so heated isn't calculated.", "The remaining notes are on the crystal's structure and ground state.", "r²SCAN puts Cu's and Ag's filled d levels too high, so such a compound's gap is typically 0.6 to 1.1 eV too narrow, and can close."], "caution": "Some of these results are doubtful; see the notes after them.", "values": {"net_doping_per_cm3": [1e+18, 1e+19, 1e+20, 1e+21], "seebeck_coefficient_microvolt_per_K": {"300 K": [479, 292, 163, 98], "600 K": [675, 479, 297, 150], "900 K": [719, 556, 362, 181]}, "seebeck_coefficient_with_scattering_by_density_of_states_microvolt_per_K": {"300 K": [370, 180, 37, -2], "600 K": [516, 320, 139, 36], "900 K": [103, 407, 224, 82]}, "seebeck_coefficient_by_axis_microvolt_per_K": {"a": {"300 K": [507, 318, 177, 102], "600 K": [692, 496, 310, 155], "900 K": [730, 565, 370, 186]}, "c": {"300 K": [444, 258, 137, 86], "600 K": [641, 446, 269, 136], "900 K": [693, 534, 341, 169]}}, "conductivity_over_relaxation_time_1e18_per_ohm_m_s": {"300 K": [0.044, 0.42, 3.5, 23], "600 K": [0.027, 0.27, 2.6, 20], "900 K": [0.021, 0.2, 2.0, 17]}, "conductivity_over_relaxation_time_by_axis_1e18_per_ohm_m_s": {"a": {"300 K": [0.036, 0.36, 3.4, 25], "600 K": [0.027, 0.27, 2.6, 22], "900 K": [0.022, 0.21, 2.1, 19]}, "c": {"300 K": [0.059, 0.55, 3.7, 20], "600 K": [0.027, 0.27, 2.4, 16], "900 K": [0.018, 0.18, 1.7, 13]}}, "undoped_seebeck_coefficient_microvolt_per_K": {"600 K": -642, "900 K": -437}, "undoped_seebeck_coefficient_with_scattering_by_density_of_states_microvolt_per_K": {"600 K": -894, "900 K": -580}, "undoped_seebeck_coefficient_by_axis_microvolt_per_K": {"a": {"600 K": -639, "900 K": -428}, "c": {"600 K": -647, "900 K": -455}}, "undoped_conductivity_over_relaxation_time_1e18_per_ohm_m_s": {"600 K": 0.00011, "900 K": 0.008}, "undoped_conductivity_over_relaxation_time_by_axis_1e18_per_ohm_m_s": {"a": {"600 K": 0.00011, "900 K": 0.0081}, "c": {"600 K": 0.00012, "900 K": 0.0078}}, "undoped_carriers_of_each_sign_per_cm3": {"600 K": 640000000000000.0, "900 K": 6.3e+16}, "fermi_level_below_the_valence_band_top_eV": {"300 K": [-0.07, -0.01, 0.07, 0.18], "600 K": [-0.24, -0.12, 0.0, 0.15], "900 K": [-0.45, -0.27, -0.09, 0.11]}, "conductivity_mass_in_electron_masses": {"300 K": [0.64, 0.66, 0.81, 1.2], "600 K": [1.0, 1.0, 1.1, 1.4], "900 K": [1.4, 1.4, 1.4, 1.7]}, "seebeck_mass_in_electron_masses": {"300 K": [0.89, 0.96, 1.5, 3.5], "600 K": [2.0, 2.1, 2.3, 3.0], "900 K": [2.5, 2.5, 2.6, 2.7]}, "highest_power_factor_over_relaxation_time_1e10_W_per_m_K2_s": {"300 K": 22, "600 K": 44, "900 K": 55}, "doping_at_that_power_factor_per_cm3": {"300 K": 1e+21, "600 K": 1e+21, "900 K": 1e+21}, "seebeck_coefficient_at_that_power_factor_microvolt_per_K": {"300 K": 98, "600 K": 150, "900 K": 181}, "with_a_coefficient_of_at_least_100_microvolt_per_K": {"highest_power_factor_over_relaxation_time_1e10_W_per_m_K2_s": {"300 K": 22}, "doping_at_that_power_factor_per_cm3": {"300 K": 9e+20}, "seebeck_coefficient_at_that_power_factor_microvolt_per_K": {"300 K": 100}}, "gap_of_these_bands_eV": 1.08}, "structure": {"cell": {"a": 5.937, "c": 10.444}, "sites": [["Ag", "2a", 0, 0, 0], ["Ag", "2c", 0, 0.5, 0.25], ["Be", "2b", 0, 0, 0.5], ["Ge", "2d", 0, 0.5, 0.75], ["Se", "8g", 0.2022, 0.2414, 0.6183]], "relaxed_in": "r²SCAN", "starting_structure": "a calculated one from the Alexandria database"}, "ground_state": {"method": "r²SCAN", "program": "dft", "energy_above_hull_meV_per_atom": 8, "magnetic_order": "none"}, "notes_on_the_results": {"notes": ["The undoped crystal's own electrons and holes change the coefficient by 10 μV/K or more up to 10¹⁸ per cm³ at 900 K, and the second set's often at heavier doping and lower temperature too. Those values hang on the gap, and on giving electrons and holes the same relaxation time. r²SCAN usually makes a gap too narrow. HSE06 gives these bands a gap of 1.63 eV.", "The bands have a gap of 1.08 eV, against a gap of 1.13 eV without spin–orbit coupling.", "Within 0.3 eV of their top, the valence bands have maxima at Γ (one valley), at a point near k = (0.6, 0.01, 0) (4 valleys, 0.16 eV lower) and at Γ (one valley, 0.25 eV lower). Here k is in the reciprocal axes of the conventional cell. Valleys with a barrier of under 15 meV between them count as one.", "The undoped values hang on the gap, and the coefficient above all on the assumption that electrons and holes have the same relaxation time. At 600 and 900 K they hold only for a perfect crystal, since a real one's defects can outnumber so few carriers. At 600 K the coefficient can be tens of μV/K off, since the sums count no state over 18 kT from the Fermi level. At 300 K the gap is too wide for the sums to give them.", "The highest power factor is sought among the dopings of 10¹⁷ to 10²¹ per cm³ that give the coefficient the carriers' own sign, and leave the Fermi level within 0.5 eV of the gap. At 300, 600 and 900 K it is still rising at one of those limits. At 300 K its coefficient is under 100 μV/K in size, so the carriers' own conduction of heat would leave a poor thermoelectric."], "on_the_method": {"known_error": "In our only tests with gaps over 1 eV in r²SCAN, on three oxides and TiCoSb, whose gaps reach 2.2 eV, it fell short of all 14 measured coefficients, typically by a third."}}, "run_times": {"this_property": ["r²SCAN+SOC single point with band energies, 2 runs (8 atoms, 4×4×4 k-mesh): 11 s (bands at 34 k-points) and 30 s (bands at 166 k-points) on 16 vCPUs (AMD EPYC).", "r²SCAN+SOC single point with band energies (8 atoms, 4×4×4 k-mesh, bands at 192 k-points): 5 s on one H100 GPU.", "r²SCAN+SOC single point with band energies (8 atoms, 4×4×4 k-mesh, bands at 23 k-points): 26 s on 4 vCPUs (AMD EPYC 9R45).", "BoltzTraP2, band interpolation and Boltzmann transport (8 atoms, 10 bands, 383 irreducible k-points): 11 s on 4 vCPUs (AMD EPYC).", "BoltzTraP2, band interpolation and search for valleys (8 atoms, 10 bands, 383 irreducible k-points): 13 s on 4 vCPUs (Intel Xeon).", "Together these used 14 vCPU-minutes and 5 s of an H100."]}}